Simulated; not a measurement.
{"formula": "Sr3MnO5", "space_group": "I4/mcm", "property": "lattice thermal conductivity", "of": {"temperature_K": 300}, "method": {"name": "harmonic phonons by finite displacements in r²SCAN+U", "program": "Our DFT code for the forces and phonopy 4.13 for the interpolation, with our own scripts for the force constants and sums", "known_error": "In our tests of r²SCAN, 11 of 136 crystals with a measured structure had an imaginary mode, and in 7 crystals whose lowest mode was at 20i to 73i cm⁻¹, VASP's lay within 9 cm⁻¹ of it."}, "notes": ["Wavevectors q are in the reciprocal axes of the conventional cell.", "The remaining notes are on the crystal's structure and ground state.", "In our tests on oxides, the gap in r²SCAN with a U missed measured ones by 0.5 eV on average, and was about as often too wide as too narrow.", "r²SCAN+U can choose the wrong magnetic order, or give one to a crystal that really has none."], "caution": "Some of these results are doubtful; see the notes after them.", "values": {"conductivity_W_per_m_K": null}, "structure": {"cell": {"a": 6.804, "c": 11.475}, "sites": [["Sr", "4a", 0, 0, 0.25], ["Sr", "8h", 0.1761, 0.6761, 0], ["Mn", "4b", 0, 0.5, 0.25], ["O", "4c", 0, 0, 0], ["O", "16l", 0.1366, 0.6366, 0.3527]], "relaxed_in": "r²SCAN+U (U = 1.7 eV on Mn)", "starting_structure": "a guess, made by putting other elements into a known structure and scaling its cell"}, "ground_state": {"method": "r²SCAN+U", "program": "our DFT code", "energy_above_hull_meV_per_atom": 130, "magnetic_order": "antiferromagnetic"}, "notes_on_the_results": {"notes": ["No conductivity was calculated, since the Boltzmann equation needs every phonon to be real.", "There are imaginary modes at 4 of the 4 wavevectors that were calculated. The lowest calculated mode is 128i cm⁻¹ at the zone-boundary point q = (0, 0, 1). It has 87% of its kinetic energy on O and 13% on Sr. O moves furthest. So the crystal would distort at 0 K, unless zero-point motion prevents it. Heat can make such a structure stable, which harmonic phonons can't show."]}, "run_times": {"this_property": ["Our DFT code, r²SCAN+U single point (18 atoms, 128 k-points, spin-polarised): 46 s on 4 vCPUs (AMD EPYC).", "Our DFT code, r²SCAN+U single point, 41 runs (spin-polarised): from 27 s (18 atoms, 128 k-points) to 2.3 min (36 atoms, 64 k-points) on 16 vCPUs, summing to 48 min.", "Our DFT code, PBEsol+U single point, 5 runs (18 atoms, spin-polarised): from 6 s (3×3×3 k-mesh, light settings) to 18 s (144 k-points) on 4 vCPUs (AMD EPYC), summing to 48 s.", "Our DFT code, PBEsol+U search for the lowest filling of the orbitals, 2 runs (18 atoms, 16 k-points, spin-polarised, light settings): 5 to 6 s each on 4 vCPUs (AMD EPYC).", "Our DFT code, PBEsol+U relaxation (18 atoms, 32 k-points, spin-polarised, 6 steps): 16 s on 4 vCPUs (AMD EPYC).", "Our DFT code, PBEsol+U single point with band energies, 2 runs (18 atoms, 144 k-points, spin-polarised): 12 s (bands at 32 k-points) and 17 s (bands at 43 k-points) on 16 vCPUs (AMD EPYC).", "Our DFT code, PBEsol+U DFPT permittivity and Born charges with their ground state (18 atoms, 5×5×5 k-mesh, further k-points of its own for the field's response, spin-polarised): 49 s on 16 vCPUs (AMD EPYC).", "phonopy, phonon spectrum and thermal properties from given force constants (18 atoms): 3 s on 4 vCPUs (AMD EPYC).", "phonopy, phonon density of states from given force constants (18 atoms): 3 s on 4 vCPUs (AMD EPYC).", "Together these used 13 vCPU-hours."]}}